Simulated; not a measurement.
{"title": "Diffusion of Y through OsAl, by Os vacancies", "series": ["Guests in OsAl, on the Os site", "Y in intermetallic compounds, on a host atom's site"], "method": "Plane-wave PAW DFT in our DFT code, in a neutral periodic cell of the ideal crystal, of fixed size, at 0 K, with no zero-point energy or spin–orbit coupling. The learned potential PET-MAD-S 1.6 proposed starting structures, and gives none of the values. r²SCAN relaxed them with quicker settings: a 2×2×2 k-mesh, a smearing of 0.2 eV, coarser grids, larger cores for a host's late metals, and plane waves that fade out around 390 eV. r²SCAN's energies are single points at those structures, on a 5×5×5 mesh (interpolated from a coarser one) with that cutoff at 570 eV and a search for lower electronic and magnetic states, and are extrapolated from a smearing of 0.1 eV to none. PBEsol, RPBE and optB86b-vdW gave single points on the coarse mesh, with spin only where r²SCAN has moments and with those structures stretched to each one's own lattice, and take r²SCAN's correction for the mesh.", "search": "The potential found 6 forms and tried 31 paths between them. r²SCAN then made 7 relaxations, screened the saddles that could matter by single points, and made 2 climbing-image elastic bands, from bent starts. No saddle's vibrations were calculated. The search allows one vacancy, within 5.4 Å of the guest, and at most one host atom on a wrong site, so it leaves out clusters of vacancies. This is diffusion through the perfect lattice, while in a real film grain boundaries are often much faster.", "definitions": "The migration barrier is the highest saddle of the lowest path found on which the guest can travel without end, over the defect's lowest form. The pair has to travel as a whole, so the vacancy must also get round the guest, or leave it and come back. A binding energy is positive where the two attract. The activation energies are the highest saddle over the lone guest on its site, with and without the cost of making the vacancy, and hold at low temperature while few guests are paired. But where a vacancy costs less than the binding energy, most guests on these sites are paired in equilibrium, so the one with equilibrium vacancies counts from the pair, and equals the migration barrier. Clusters aren't allowed for. A guest that prefers another sort of site has to pay that difference too. A removed host atom goes to a reservoir at either of two limits. Each is where the host meets that pure element (hexagonal close-packed Os; face-centred cubic Al) or, if that comes first, where the other element's vacancies cost nothing. Each method has its own limits, which are named as in r²SCAN. These are outer bounds, which ignore antisites, the host's other compounds and any that the guest would form. A relaxation volume is by how much the defect would swell a free crystal, and directions are on the conventional cell's three axes.", "known_errors": "Against measurements, the main method's activation energies with equilibrium vacancies, taken at a pure element's chemical potential or midway between the two and not at these records' narrower limits, were 51% off on average (2.25 eV, and at worst 101% too high, for Mo in MoSi₂) for 10 cases in TiC, ZrC, NbC, NiAl, MoSi₂, TiSi₂, CoSi₂ and TiN, and 9 were too high. That misses our mark for the values. The other functionals erred alike. The cell's size and the search's limits explain a part. The rest, which wasn't tested, is probably that real samples are off stoichiometry, and diffuse by clusters of defects or along boundaries. So diffusion in a real film may be many decades faster. The barrier wasn't checked apart from the other terms. In tests, a final mesh 1.6 times as dense moved 9 barriers by 0.01 eV on average (0.4% of their size, and 0.03 eV at most), and 21 vacancies' formation energies by 0.03 eV on average (1.4% of their size, and 0.13 eV at most). Cells of twice the size moved 14 barriers by 0.09 eV on average (3.0% of their size, and 0.39 eV at most), and 12 vacancies' formation energies by 0.07 eV on average (2.3% of their size, and 0.29 eV at most). VASP in our DFT code's place moved 7 barriers by 0.01 eV on average (0.3% of their size, and 0.02 eV at most), and 4 vacancies' formation energies by 0.01 eV on average (0.3% of their size, and 0.02 eV at most). The search can miss a lower path or form. Of 53 routes that a test searched again, twice as hard and with other potentials, 4 ended with a saddle or a resting form over 0.1 eV lower, and 2 with one that much higher, by up to 23% of the barrier. Binding energies are less sure in proportion. The denser mesh moved 7 of them by 0.03 eV on average (9% of their size, and 0.06 eV at most), and the larger cells moved 10 by 0.04 eV (10%, and 0.14 eV at most).", "doubts": ["Some of these results are doubtful; see the notes after them."], "host": {"name": "OsAl", "structure": "CsCl type", "space_group": "Pm-3m (221)", "r²SCAN lattice constants, Å": [2.998, 2.998, 2.998], "r²SCAN bulk modulus, GPa": 253, "supercell": "108 sites, at least 12.72 Å from their images", "formation energy, eV per atom": {"r²SCAN": -0.44, "PBEsol": -0.35, "RPBE": -0.36, "optB86b-vdW": -0.37}, "r²SCAN mean Bader charges, e": {"Os": -2.29, "Al": 2.29}, "r²SCAN chemical potentials, in eV from the pure elements'": {"Os-rich": {"Os": 0.0, "Al": -0.89}, "Al-rich": {"Os": -0.89, "Al": 0.0}}}, "values": {"migration barrier, eV": {"r²SCAN": 2.79, "PBEsol": 2.86, "RPBE": 2.63, "optB86b-vdW": 2.66}, "vacancy's formation energy, eV": {"against pure Os": {"r²SCAN": 1.46, "PBEsol": 1.39, "RPBE": 1.25, "optB86b-vdW": 1.36}, "Os-rich": {"r²SCAN": 1.46, "PBEsol": 1.39, "RPBE": 1.25, "optB86b-vdW": 1.36}, "Al-rich": {"r²SCAN": 0.57, "PBEsol": 0.69, "RPBE": 0.53, "optB86b-vdW": 0.63}}, "activation energy with equilibrium vacancies, eV": {"Os-rich": {"r²SCAN": 3.98, "PBEsol": 4.08, "RPBE": 3.69, "optB86b-vdW": 3.87}, "Al-rich": {"r²SCAN": 3.09, "PBEsol": 3.37, "RPBE": 2.96, "optB86b-vdW": 3.13}}, "binding energy of the lowest pair, eV": {"r²SCAN": 0.27, "PBEsol": 0.17, "RPBE": 0.19, "optB86b-vdW": 0.15}, "activation energy at a fixed concentration of vacancies, eV": {"r²SCAN": 2.52, "PBEsol": 2.69, "RPBE": 2.44, "optB86b-vdW": 2.5}, "r²SCAN binding energy of a pair 5.19 Å apart, partly with the quicker settings, eV": 0.02, "the path's highest hop that moves the guest": {"in which": "the guest moves 2.73 Å", "its top over the lowest pair, eV": {"r²SCAN": 1.01, "PBEsol": 1.01, "RPBE": 0.93, "optB86b-vdW": 0.98}}, "directions": "That barrier is for travel in all three dimensions.", "agreement": "r²SCAN, PBEsol, RPBE and optB86b-vdW put the migration barrier from 2.63 to 2.86 eV, a spread of 8% of r²SCAN's value."}, "rates": {"about": "Each is log₁₀ of a rate in s⁻¹, as ν exp(−E/kT) with that functional's energy. ν is 2.7 THz, the frequency in a sine-shaped well of the limiting hop's r²SCAN height, length and mass. That leaves out the entropy and the number of equivalent hops, which can add two or more decades, and an error of 0.1 eV is 0.75 decades at 400 °C.", "one pair's passages over the highest saddle": {"100 °C": {"r²SCAN": -25.2, "PBEsol": -26.2, "RPBE": -23.1, "optB86b-vdW": -23.4}, "400 °C": {"r²SCAN": -8.4, "PBEsol": -9.0, "RPBE": -7.2, "optB86b-vdW": -7.4}, "800 °C": {"r²SCAN": -0.6, "PBEsol": -1.0, "RPBE": 0.1, "optB86b-vdW": -0.0}}}, "the lowest form, in r²SCAN": {"form": "The guest is on a site of Os, 0.14 Å from its centre. Empty site: Os (2.9 Å from the guest).", "guest's nearest atoms' distances, Å": {"Al": [2.8, 2.8, 2.8, 2.8, 2.83, 2.83, 2.83, 2.83], "Os": [2.94, 2.94, 2.94, 2.94, 3.09]}, "guest's Bader charge, e": 1.37, "guest's Bader volume, Å³": 13.8, "guest's moment, μB": 0.0, "relaxation volume, Å³": 13.0, "atoms around the guest (x y z from it, Å)": "Al -1.69 1.69 1.45; Al 1.69 1.69 1.45; Al -1.69 -1.69 1.45; Al 1.69 -1.69 1.45; Al 1.59 1.59 -1.72; Al -1.59 1.59 -1.72; Al 1.59 -1.59 -1.72; Al -1.59 -1.59 -1.72; Os 0.00 2.94 -0.10; Os -2.94 0.00 -0.10; Os 2.94 0.00 -0.10; Os 0.00 -2.94 -0.10; Os 0.00 0.00 -3.09"}, "the highest saddle, in r²SCAN": {"on a hop in which": "an atom of Os moves 3.04 Å", "that atom's nearest atoms' distances, Å": {"Al": [2.41, 2.41, 2.42, 2.42]}, "guest's nearest atoms' distances, Å": {"Al": [2.75, 2.75, 2.78, 2.79, 2.84, 2.84, 2.85, 2.85], "Os": [2.93, 2.94, 2.99, 2.99, 3.08, 3.18]}, "guest's Bader charge, e": 1.38, "guest's Bader volume, Å³": 13.3, "guest's moment, μB": 0.0, "relaxation volume, Å³": 16.1, "atoms around the guest (x y z from it, Å)": "Al 1.64 -1.81 1.27; Al 1.64 1.81 1.27; Al -1.67 1.68 1.46; Al -1.67 -1.68 1.46; Al 1.59 1.61 -1.72; Al 1.59 -1.61 -1.72; Al -1.63 1.57 -1.74; Al -1.63 -1.57 -1.74; Os -2.93 0.00 -0.08; Os 2.94 0.00 -0.13; Os -0.05 2.99 -0.16; Os -0.05 -2.99 -0.16; Os 0.00 0.00 -3.08; Os 1.39 0.00 2.86"}, "path": {"about": "Energies here are r²SCAN's with the quicker settings, over form A, which is the lowest with the final ones. These hops can be repeated without end, and each round advances the guest by 1.73 Å along [1 -1 -1] on average.", "forms": {"A": {"energy, eV": 0.0, "form": "The guest is on a site of Os, 0.14 Å from its centre. Empty site: Os (2.9 Å from the guest)."}, "B": {"energy, eV": 0.24, "form": "The guest is on a site of Os, 0.02 Å from its centre. Empty site: Os (4.2 Å from the guest)."}}, "hops": [{"from": "A", "to": "B", "in which": "an atom of Os moves 3.04 Å", "top, eV": 2.74}, {"from": "B", "to": "A", "in which": "an atom of Os moves 3.04 Å", "top, eV": 2.74}, {"from": "A", "to": "A", "in which": "the guest moves 2.73 Å", "top, eV": 1.02}]}, "notes_on_the_results": {"doubts": ["A host atom's hop limits the path, and atoms can take wrong sites well under its top. Cycles with two host atoms on wrong sites weren't tried, so the barrier is an upper bound."]}, "run_times": ["r²SCAN relaxation of the perfect supercell, in our DFT code (108 atoms): 31 s on 16 vCPUs (AMD EPYC).", "r²SCAN single points at the full cutoff, on the fine mesh with a search for lower electronic states, and on the coarse mesh, in our DFT code, 7 runs (107 to 108 atoms): 37 to 65 s each on one H100.", "single points in PBEsol, RPBE, optB86b-vdW, in our DFT code, 4 runs (107 to 108 atoms): 12 to 23 s each on one H100.", "relaxations of a reference crystal or molecule in each functional, in our DFT code, 8 runs (1 to 2 atoms): 6 to 21 s each on 8 vCPUs (AMD EPYC, Intel Xeon).", "a search for forms and paths with the learned potential PET-MAD-S 1.6, which only proposes structures (107 atoms): 579 s on 8 vCPUs (AMD EPYC).", "a stretch of the search for the lowest path, which is many r²SCAN relaxations and elastic bands, in our DFT code (107 atoms): 62 s on one H100.", "a search for single sites' forms with the learned potential PET-MAD-S 1.6, which only proposes structures, 2 runs (107 to 108 atoms): 69 to 306 s each on 4 vCPUs (AMD EPYC, Intel Xeon).", "r²SCAN relaxations of one site, in our DFT code, 2 runs (107 to 108 atoms): 28 to 49 s each on 8 vCPUs (AMD EPYC, AMD EPYC 9755)."]}